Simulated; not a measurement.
{"formula": "MnWO4", "space_group": "P2/c", "property": "the electronic and static permittivities, Born charges and optical vibrations at Γ", "method": {"name": "the dielectric response, starting from the crystal as relaxed in LDA", "program": "our DFT code", "run_in": "LDA", "as_run": ["Our DFT code calculated the response to a field and the vibrations at Γ by perturbation theory in LDA, for the relaxed crystal, in its magnetic order."], "by_quantity": ["birefringence: LDA, of the electrons alone, at long wavelengths; in size", "refractive index: LDA, of the electrons alone, at long wavelengths"], "in_general": "Perturbation theory gives the electronic permittivity and, except in most magnets, the Born charges. Where it can't take the ground state's functional, another stands in. Harmonic vibrations give the ions' part. Against measurements, r²SCAN's electronic permittivity was typically 5% off (HSE06's 2%), at worst 31% high or 66% low, and the top frequency 3%. Across 120 crystals, r²SCAN's static permittivity was typically 4% off below 20, and 21% above. Our DFT code gives the electrons' response and force constants. A repeat uses VASP. Our own scripts take slopes where runs give only forces or Berry phases, impose symmetry and sum rules, find the modes, and apply Gonze and Lee's formulas.", "caveats": ["In our tests r²SCAN's ε∞ was 7% above measurement in GaAs, but 29% in Cu₂O, whose band edge has d states."]}, "notes": ["Our DFT code calculated the response to a field and the vibrations at Γ by perturbation theory in LDA, for the relaxed crystal, in its magnetic order."], "caution": "Some of these results are doubtful; see the notes after them.", "structure": {"cell": {"a": 4.613, "b": 5.601, "c": 4.921, "beta": 90.83}, "sites": [["Mn", "2e", 0, 0.1653, 0.25], ["W", "2f", 0.5, 0.6736, 0.25], ["O", "4g", 0.2372, 0.1237, 0.5975], ["O", "4g", 0.2792, 0.3892, 0.0698]], "relaxed_in": "LDA", "starting_structure": "a measured one from the Crystallography Open Database"}, "values": {"electronic_permittivity": 14.26, "static_permittivity": 25.8, "refractive_index": 3.777, "birefringence": 0.651, "lowest_optical_vibration_at_Γ_in_cm⁻¹": 103, "highest_vibration_at_Γ_without_the_longitudinal_shift_in_cm⁻¹": 768, "highest_vibration_at_Γ_with_the_longitudinal_shift_in_cm⁻¹": 769}, "notes_on_the_results": {"notes": ["Electronic permittivity ε∞, with the ions held: 11.79 along b, and from 14.33 to 16.68 in the plane of a and c, with a mean of 14.26. Well below the gap and above the vibrations, the mean gives a refractive index of 3.777, and the birefringence is 0.651. In LDA, whose gaps are usually too narrow, the least direct gap is only 0.75 eV, so the index and the figures that follow from it may be too large. In our tests r²SCAN's ε∞ was 7% above measurement in GaAs, but 29% in Cu₂O, whose band edge has d states.", "Born charges in e, as means over directions: Mn +2.64, W +7.13 (principal values +6.37, +6.47 and +8.57), O1 −2.20 (principal values −4.00, −1.61 and −0.99), O2 −2.69 (principal values −4.28, −2.74 and −1.04).", "Static permittivity, with the ions free and the cell held: 20.4 along b, and from 24.8 to 32.3 in the plane of a and c, with a mean of 25.8. Of the 11.6 that the ions add to the mean, 2.23 comes from the vibration at 320 cm⁻¹ (kinetic energy 74% O and 26% Mn), 1.73 from that at 211 cm⁻¹ (51% Mn, 39% O and 10% W) and 1.64 from that at 523 cm⁻¹ (89% O and 11% W). The lowest vibration that adds 0.1 or more is at 179 cm⁻¹ (51% Mn, 34% O and 16% W), and adds 0.11. The polar vibrations' mean frequency, weighted by what each adds and taken over inverse squares, is 303 cm⁻¹.", "Optical vibrations at Γ, without the longitudinal shift, run from 103 to 768 cm⁻¹, and number 33. The lowest one's kinetic energy is 86% W, and the highest one's 99% O. With the field that a long polar wave brings, the highest frequency in any direction is 769 cm⁻¹."], "on_the_method": {"caveats": ["In LDA, whose gaps are usually too narrow, the least direct gap is only 0.75 eV, so the index and the figures that follow from it may be too large."]}}, "run_times": {"this_calculation": ["Our DFT code, LDA DFPT Γ-point phonons, permittivity and Born charges with their ground state (48 atoms, 96 k-points, 576-point k-mesh for the field's response in a reduced basis, spin-polarised): 2.6 h on 32 vCPUs (AMD EPYC)."]}}